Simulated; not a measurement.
{"formula": "Sr3FeN3", "space_group": "P6_3/m", "property": "electric field gradients and quadrupole couplings", "method": {"name": "r²SCAN", "program": "dft", "known_error": "In our tests on 74 crystals, none a known magnet or with a U, 83 quadrupole couplings lay typically 10% from the measured ones, but small ones can be far off, and in four salts with nearly degenerate d orbitals Fe's Mössbauer splittings were mostly 1.6 to 3 times too large."}, "notes": ["The gradients are for atoms at rest. Vzz is the tensor's principal value of largest size. A coupling is the size of eQVzz/h, for the isotope's tabulated quadrupole moment Q (Stone, IAEA, INDC(NDS)-0833, 2021).", "The gradients are those of the magnetic state, whose order, uneven filling of the orbitals or slight distortion can give a site a gradient or an asymmetry that the structure's symmetry forbids. Where it makes a site's atoms differ, the largest is given. An NQR line leaves out the hyperfine field of that order, which would split it.", "The remaining notes are on the crystal's structure and ground state.", "r²SCAN can give a metal moments that are too large, or that the real one lacks, and can choose the wrong order."], "caution": "Some of these results are doubtful; see the notes after them.", "values": {"sites": {"Sr": {"Vzz_1e21_V_per_m2": 7.97, "asymmetry": 0.11, "isotope": "87Sr", "quadrupole_coupling_size_MHz": 58.8, "highest_NQR_line_MHz": 9.79}, "Fe": {"Vzz_1e21_V_per_m2": -1.37, "asymmetry": 0.0}, "N": {"Vzz_1e21_V_per_m2": -0.97, "asymmetry": 0.92, "Vzz_axis": "along c", "isotope": "14N", "quadrupole_coupling_size_MHz": 0.482, "highest_NQR_line_MHz": 0.472}}}, "structure": {"cell": {"a": 7.612, "c": 5.284}, "sites": [["Sr", "6h", 0.3602, 0.0848, 0.25], ["Fe", "2c", "1/3", "2/3", 0.25], ["N", "6h", 0.1171, 0.6887, 0.25]], "relaxed_in": "r²SCAN", "starting_structure": "a calculated one from the Materials Project"}, "ground_state": {"method": "r²SCAN", "program": "dft", "energy_above_hull_meV_per_atom": 0, "magnetic_order": "antiferromagnetic"}, "notes_on_the_results": {"notes": ["By Löwdin's projections, N's p orbital along the axis of Vzz holds 1.44 electrons, and the two across it 1.36 each on average. These counts move charge from anions to cations, so they compare only between sites with like neighbours, and to about 0.03 electron. In our tests an imbalance of under 0.2 electron followed the gradient poorly.", "At Sr and Fe, a coarser mesh of k-points may change the gradient by up to a quarter, or by 0.04 × 10²¹ V/m² where it is small.", "Where the asymmetry is near 1, Vzz's sign and axis say little.", "The remaining notes are on the crystal's structure and ground state.", "The ground state's bands, in r²SCAN, touch or overlap only slightly, and that functional can close a real gap."]}, "run_times": {"this_property": ["r²SCAN single point with electric field gradients, 2 runs (14 atoms, spin-polarised): 44 s (490 k-points) and 77 s (900 k-points) on 16 vCPUs (AMD EPYC).", "r²SCAN single point (14 atoms, 490 k-points, spin-polarised): 47 s on 16 vCPUs (AMD EPYC).", "Together these used 45 vCPU-minutes."]}}